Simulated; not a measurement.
{"formula": "YIn2Al", "space_group": "P4/mmm", "property": "plasma frequency and Fermi velocity", "method": {"name": "r²SCAN", "program": "The DFT code and BoltzTraP2 26.3.1", "known_error": "In our tests on 28 metals, its plasma frequencies missed the measured ones by 13% in the median and were mostly too high, most of all in the magnets Fe and FeSn, at 1.7 and 2.6 times the measured."}, "notes": ["BoltzTraP2 interpolated the bands from 1360 irreducible k-points. The sums over the Fermi surface are at 300 K, without spin–orbit coupling. The plasma frequency is Drude's, unscreened. All electrons are taken to have one mean free path λ, which isn't calculated. Correlations that make electrons heavier are left out."], "structure": {"cell": {"a": 4.477, "c": 4.532}, "sites": [["Y", "1a", 0, 0, 0], ["In", "2e", 0, 0.5, 0.5], ["Al", "1c", 0.5, 0.5, 0]], "relaxed_in": "r²SCAN", "starting_structure": "a calculated one from the Alexandria database"}, "values": {"plasma_frequency_eV": 6.3, "rms_fermi_velocity_1e5_m_per_s": 8.74, "resistivity_times_mean_free_path_1e-16_ohm_m2": 11.9, "lowest_plasma_frequency_eV": 5.96, "highest_plasma_frequency_eV": 6.46, "resistivity_times_mean_free_path_along_best_axis_1e-16_ohm_m2": 11.3, "resistivity_times_mean_free_path_along_worst_axis_1e-16_ohm_m2": 13.3}, "ground_state": {"method": "r²SCAN", "program": "dft", "energy_above_hull_meV_per_atom": 55, "magnetic_order": "none"}, "notes_on_the_results": {"notes": ["The plasma frequency is 6.46 eV in the ab plane and 5.96 along c, with a root mean square of 6.30. On their own k-mesh, these sums have 0.45 states per eV and atom at the Fermi level.", "The resistivity times λ is 11.3 × 10⁻¹⁶ Ω m² in the ab plane and 13.3 along c, with a harmonic mean of 11.9."]}, "run_times": {"this_property": ["r²SCAN single point with band energies, 6 runs (4 atoms, 490 k-points): from 8 s (bands at 90 k-points) to 13 s (bands at 320 k-points) on 4 vCPUs (AMD EPYC), summing to 63 s.", "r²SCAN single point with band energies (4 atoms, 490 k-points, bands at 1,360 k-points): 5 s on 16 vCPUs (AMD EPYC).", "BoltzTraP2, band interpolation and Boltzmann transport, 4 runs (4 atoms): from 6 s (2 bands, 90 irreducible k-points) to 18 s (3 bands, 1,360 irreducible k-points) on 4 vCPUs, summing to 41 s.", "Together these used 8.3 vCPU-minutes."]}}